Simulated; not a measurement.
{"formula": "CsO3", "space_group": "P2_1/c", "property": "band gap and magnetic moments under pressure", "method": {"name": "r²SCAN, from cells of slightly less and more volume with the shape and atoms relaxed, at 0 K", "program": "dft", "known_error": "In our tests of r²SCAN on nine mostly stiff crystals without moments, the gap's dE/d ln V was on average 1.0 eV from the measured one and its dE/dP 7 meV per GPa, though a soft crystal's error per GPa can be many times that, and those tests say nothing of a magnet's slopes."}, "notes": ["The remaining notes are on the crystal's structure and ground state.", "r²SCAN can choose the wrong magnetic order, or give one to a crystal that really has none."], "caution": "Some of these results are doubtful; see the notes after them.", "structure": {"cell": {"a": 6.687, "b": 6.301, "c": 9.037, "beta": 120.76}, "sites": [["Cs", "4e", 0.2394, 0.2422, 0.087], ["O", "4e", 0.0884, 0.5711, 0.7892], ["O", "4e", 0.258, 0.7158, 0.8713], ["O", "4e", 0.3198, 0.7458, 0.0372]], "relaxed_in": "r²SCAN", "starting_structure": "a calculated one from the Materials Project"}, "values": {"gap_slope_with_pressure_meV_per_GPa": 0.0, "gap_slope_with_log_volume_eV": 0.0, "least_direct_gap_slope_with_log_volume_eV": -0.08, "log_moment_slope_with_log_volume": 0.07, "hydrostatic_bulk_modulus_GPa": 15.2}, "ground_state": {"method": "r²SCAN", "program": "dft", "energy_above_hull_meV_per_atom": 52, "band_gap_eV": 1.65, "magnetic_order": "antiferromagnetic", "kind_of_order_is_decided_in_this_method": false}, "notes_on_the_results": {"notes": ["With 2% less and more volume (steps of 0.02 in ln V), and the shape and atoms relaxed, in the same magnetic order, the pressure changes by +0.32 and −0.29 GPa, which is a bulk modulus of 15.2 GPa. Each 1% of volume changes a by 0.31%, b by 0.50% and c by 0.38%, and the angles too.", "The r²SCAN gap changes by +4 meV when squeezed and by +4 meV when stretched, so dE/d ln V is 0.00 eV and dE/dP is 0.0 meV per GPa. The two sides differ, so that slope is rough.", "The least direct gap changes by +3 meV when squeezed and by 0 meV when stretched, so its dE/d ln V is −0.08 eV and its dE/dP is 5.4 meV per GPa. The two sides differ, so that slope is rough.", "The integral of the spin density's size, which is 0.27 μB per atom, changes by −0.14% when squeezed and by +0.12% when stretched, so d ln m/d ln V is 0.07.", "A slope of under 1 eV in the volume is within the method's error, so even its sign is unsure.", "The remaining notes are on the crystal's structure and ground state.", "The magnetic order is undecided, since the lowest states are too close to rank with confidence.", "The gap depends on the order: in r²SCAN and on the same k-points, another state, with a net moment of 0.5 μB per formula unit, has a gap that is 0.08 eV narrower.", "Where a spin is spread over several atoms, as here, the gap in r²SCAN was typically about half of HSE06's in our tests."]}, "run_times": {"this_property": ["r²SCAN relaxation in a fixed cell, 9 runs (16 atoms, 120 k-points, spin-polarised): from 24 s (2 steps) to 70 s (5 steps) on 16 vCPUs, summing to 6.8 min.", "r²SCAN single point with band energies, 3 runs (16 atoms, 120 k-points, bands at 69 k-points, spin-polarised): 21 to 25 s each on 16 vCPUs (AMD EPYC), summing to 70 s.", "Together these used 2.1 vCPU-hours."]}}